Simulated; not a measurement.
{"material": "amorphous Ti₆₅Si₂₆Mo₉", "family": "amorphous metals", "design": {"base": "Ti", "second": "Mo", "second_percent": 9, "third": "Si", "third_percent": 26, "fourth": null, "fourth_percent": 0}, "nominal_atomic_percent": {"Mo": 9.0, "Si": 26.0, "Ti": 65.0}, "method": "One cell of this glass, which learned potentials quenched from the melt and DFT then relaxed. One cell's values scatter about the glass's. So fast a quench leaves more disorder than a real glass has, and the composition may really crystallise or unmix. VASP then calculated the cells in r²SCAN at one k-point, without spin. A cell counts as relaxed if no force is over 0.15 eV/Å. For the moduli, our DFT code relaxed the atoms of this cell further, to a tolerance of 0.01 eV/Å, in r²SCAN at one k-point, at VASP's volume and with spin treated as in VASP. No atom moved by more than 0.02 Å. Our DFT code then relaxed the atoms again under each of six strains, at ±1%. A cell gives no moduli if an atom then moves by over 0.15 Å. One k-point is coarse for a metal, so a finer mesh could move the moduli either way. The moduli are Voigt's averages, an upper bound. Neighbours are counted within the mean of their solid-angle shells, and their means are over the atoms. The mean bond length averages each kind of bond's median. The formation energy is from the elements' crystals and molecules, whose runs had their own cutoff and k-meshes, with no correction.", "check_against_measurements": {"summary": "Against measurements on amorphous metals, this method's mean error, and its root-mean-square error in a change, were: density 3% high and 9% (31 cases); Young's modulus 9% low and 17% (58 cases, and 2 with no value). Over amorphous materials of all sorts, they were 1% high and 2% for 50 bond lengths, and 1% high and 13% for 53 coordination numbers. No formation energy or thermal conductivity was compared. Magnetisations were compared almost only for alloys rich in Fe, Co and Ni. The spins start parallel, so a dilute alloy can keep a moment here and really be no ferromagnet, as Co₄₅Y₅₅ did, with 0.12 T. Moduli for which DFT relaxed the atoms under strain, as here, weren't compared with measurements. In those that were, a learned potential proposed how the atoms shift, which relaxes them less fully, and so gives stiffer values. So this record's method is probably further below measured moduli, on average, than that comparison shows.", "properties": {"density": {"bar": "missed, with an error in a change of 9%, against a bar of 5.5% and 80% for predicting no change", "least_change_taken_as_resolved": "10%"}, "Young's modulus": {"bar": "unchecked", "least_change_taken_as_resolved": "22%"}}}, "atoms_in_the_cell": {"Mo": 9, "Si": 26, "Ti": 65}, "density_g_per_cm3": 4.901, "youngs_modulus_gpa": 141.431, "mean_coordination": 12.0, "mean_bond_length_angstrom": 2.824, "formation_energy_ev_per_atom": -0.358, "bulk_modulus_gpa": 136.72, "shear_modulus_gpa": 53.266, "failures": [], "structure_from_the_learned_potential": {"cubic_cell_side_angstrom": 11.689, "positions_angstrom": {"Mo": [[9.891, 1.867, 9.508], [5.012, 1.049, 9.169], [6.356, 7.477, 7.889], [3.603, 9.183, 10.81], [7.409, 3.593, 5.698], [2.117, 3.721, 7.153], [6.808, 6.416, 5.507], [6.569, 10.758, 4.4], [4.619, 4.497, 0.053]], "Si": [[9.07, 4.604, 10.012], [1.604, 1.222, 2.868], [5.267, 11.028, 11.355], [2.198, 4.947, 10.942], [6.903, 5.023, 1.053], [7.774, 10.025, 0.306], [11.148, 8.423, 10.195], [8.734, 3.289, 1.836], [0.3, 4.766, 1.414], [6.024, 1.656, 4.782], [2.988, 0.455, 10.824], [0.954, 9.314, 1.845], [0.068, 3.226, 5.604], [4.301, 10.416, 3.479], [2.987, 1.291, 7.602], [11.09, 7.683, 5.261], [1.639, 11.271, 6.386], [9.041, 11.218, 5.264], [6.988, 8.11, 3.584], [4.574, 7.122, 0.342], [6.366, 9.649, 6.587], [5.504, 3.493, 9.617], [6.038, 4.96, 7.549], [3.9, 3.602, 2.274], [2.877, 6.463, 4.224], [0.595, 3.358, 9.665]], "Ti": [[4.917, 2.708, 6.987], [6.271, 2.985, 2.498], [4.131, 8.582, 7.816], [1.924, 8.481, 5.958], [9.55, 5.616, 5.661], [0.869, 5.679, 5.799], [10.871, 7.327, 7.771], [0.371, 0.939, 10.636], [11.369, 0.721, 4.687], [8.497, 9.286, 8.432], [1.978, 2.657, 0.698], [1.686, 3.913, 3.584], [11.094, 10.011, 6.35], [5.605, 9.243, 1.652], [5.218, 6.198, 2.75], [1.662, 8.208, 8.91], [4.157, 6.151, 9.523], [3.728, 6.088, 6.685], [11.67, 10.523, 8.692], [3.176, 8.274, 2.378], [3.04, 11.1, 1.383], [8.583, 8.557, 5.694], [9.452, 7.298, 3.275], [11.32, 5.819, 10.422], [5.663, 10.512, 8.799], [7.71, 2.968, 8.391], [2.693, 5.667, 1.688], [7.497, 0.34, 10.197], [2.389, 1.869, 5.298], [10.919, 9.688, 3.765], [4.801, 1.849, 0.319], [11.139, 2.413, 2.389], [9.47, 2.184, 6.221], [4.06, 1.302, 3.243], [11.51, 11.558, 1.638], [9.538, 5.62, 0.888], [7.421, 2.928, 11.286], [9.464, 0.069, 7.943], [9.93, 10.71, 10.713], [4.372, 11.305, 6.106], [10.37, 4.35, 3.643], [7.066, 0.563, 6.832], [1.852, 10.622, 3.953], [7.721, 5.19, 3.442], [8.415, 6.067, 7.952], [1.187, 10.111, 11.074], [0.56, 6.934, 3.005], [8.943, 0.825, 0.898], [0.368, 1.579, 7.61], [8.48, 1.514, 3.724], [4.788, 4.235, 4.747], [4.762, 8.307, 4.927], [6.182, 8.525, 10.427], [8.495, 10.135, 2.768], [10.742, 4.321, 7.871], [1.568, 5.624, 8.532], [10.485, 3.111, 11.575], [6.747, 5.676, 10.265], [8.829, 7.421, 10.402], [6.345, 0.224, 1.981], [2.692, 10.754, 8.708], [10.314, 8.633, 0.998], [7.536, 7.505, 1.104], [3.065, 2.815, 9.676], [1.632, 7.431, 11.684]]}}, "structure_relaxed_by_dft": {"cubic_cell_side_angstrom": 11.682, "positions_angstrom": {"Mo": [[9.906, 1.888, 9.489], [5.055, 1.089, 9.194], [6.362, 7.448, 7.885], [3.627, 9.168, 10.772], [7.432, 3.555, 5.658], [2.14, 3.706, 7.16], [6.825, 6.49, 5.497], [6.589, 10.725, 4.379], [4.559, 4.467, 0.01]], "Si": [[9.063, 4.534, 9.98], [1.628, 1.253, 2.936], [5.289, 11.007, 11.397], [2.095, 4.937, 10.948], [6.86, 4.996, 1.018], [7.883, 9.834, 0.109], [11.105, 8.477, 10.199], [8.77, 3.3, 1.832], [0.33, 4.831, 1.383], [6.047, 1.627, 4.783], [3.053, 0.412, 10.806], [0.916, 9.321, 1.845], [0.135, 3.181, 5.595], [4.299, 10.417, 3.485], [3.004, 1.256, 7.656], [11.054, 7.697, 5.285], [1.661, 11.275, 6.371], [9.042, 11.225, 5.211], [6.984, 8.134, 3.557], [4.556, 7.121, 0.371], [6.348, 9.63, 6.601], [5.471, 3.485, 9.59], [6.037, 4.925, 7.481], [3.934, 3.628, 2.292], [2.851, 6.483, 4.228], [0.556, 3.365, 9.58]], "Ti": [[4.933, 2.637, 6.963], [6.319, 2.964, 2.511], [4.105, 8.538, 7.768], [1.896, 8.438, 5.983], [9.364, 5.698, 5.637], [0.85, 5.67, 5.776], [10.844, 7.412, 7.802], [0.467, 0.964, 10.688], [11.363, 0.761, 4.63], [8.409, 9.427, 8.732], [1.99, 2.656, 0.771], [1.701, 3.907, 3.582], [11.103, 10.083, 6.306], [5.631, 9.248, 1.644], [5.219, 6.195, 2.772], [1.644, 8.201, 8.948], [4.116, 6.102, 9.544], [3.73, 6.05, 6.655], [11.66, 10.531, 8.726], [3.164, 8.284, 2.359], [3.005, 11.146, 1.411], [8.588, 8.656, 5.714], [9.429, 7.312, 3.282], [11.217, 5.857, 10.346], [5.564, 10.484, 8.809], [7.683, 2.933, 8.38], [2.703, 5.688, 1.682], [7.518, 0.289, 10.149], [2.456, 1.856, 5.324], [10.862, 9.678, 3.739], [4.817, 1.865, 0.339], [11.198, 2.467, 2.344], [9.493, 2.176, 6.211], [4.078, 1.322, 3.262], [11.559, 11.615, 1.675], [9.559, 5.619, 0.902], [7.408, 2.889, 11.246], [9.466, 0.044, 7.894], [10.027, 10.87, 10.78], [4.398, 11.298, 6.101], [10.349, 4.321, 3.734], [7.057, 0.51, 6.838], [1.83, 10.595, 3.939], [7.704, 5.166, 3.421], [8.427, 6.042, 7.949], [1.24, 10.087, 11.079], [0.527, 6.979, 2.983], [8.936, 0.84, 0.956], [0.384, 1.554, 7.598], [8.491, 1.569, 3.732], [4.838, 4.196, 4.746], [4.752, 8.29, 4.917], [6.14, 8.442, 10.367], [8.482, 10.097, 2.675], [10.719, 4.337, 7.786], [1.532, 5.656, 8.497], [10.498, 3.107, 11.594], [6.749, 5.615, 10.214], [8.802, 7.4, 10.356], [6.319, 0.227, 2.013], [2.682, 10.654, 8.678], [10.265, 8.554, 0.984], [7.533, 7.456, 1.113], [3.022, 2.822, 9.718], [1.54, 7.381, 0.057]]}}, "run_times": ["tight r²SCAN relaxation in our DFT code, 6 runs (100 atoms): 21 to 205 s each on 16 vCPUs (AMD EPYC, Intel Xeon).", "r²SCAN relaxations in our DFT code at a strain of each sign, 27 runs (100 atoms): 57 to 128 s each on 16 vCPUs (AMD EPYC, Intel Xeon)."]}